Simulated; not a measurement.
{"formula": "Ba2CaMg3Sn4", "space_group": "P-4m2", "property": "orbital make-up of the electronic states", "method": {"name": "r²SCAN, with Löwdin's projections of the states", "program": "our DFT code", "known_error": "In our tests on 61 crystals, our DFT code and VASP agreed within 0.05 eV on a centre and 1 point on a share nine times in ten, but another choice of orbitals often changes a share by 10 to 60% of itself, and typically moves a centre by 0.1 eV, or by 0.3 for an early metal's d and 0.7 for a metal's p."}, "notes": ["Our DFT code projects the states on free atoms' orbitals, made orthogonal by Löwdin's method, and our own script averages over energy, so counts and shares are approximate.", "A shell's centre is the mean energy of the middle 80% of its filled states, over all its element's atoms, and its marks are the means around their 10% and 90% points. Its count includes its share of the bonds, so a formally empty shell has one too.", "Energies are from the Fermi level, and states are counted down to −17 eV. A shell may have gaps between its marks, so its centre is a mean and needn't be a level. Weight in a distant band can pull a mark far out, and the centre too.", "Densities of states are of both spins, and are converged to about 5%, except beside narrow peaks and in dips. Those at the Fermi level are averaged over about 0.1 eV, so beside a steep edge they take in its tail.", "The rest of the states lies in shells that aren't named, such as most elements' outer s, or in no orbital, as between the atoms. Most metals' empty p shells aren't projected on, so their neighbours' counts and shares take in part of that weight.", "The empty d shells of Ba and Ca are projected on for the shares, and not for the counts.", "The d shells of Ba and Ca are wide enough to take in part of the neighbours' states, so their weight at the Fermi level can be too high.", "These states are calculated without spin–orbit coupling, which would split Ba 5p and Sn 5p."], "caution": "Some of these results are doubtful; see the notes after them.", "structure": {"cell": {"a": 4.985, "c": 12.477}, "sites": [["Ba", "2g", 0, 0.5, 0.2614], ["Ca", "1a", 0, 0, 0], ["Mg", "1b", 0.5, 0.5, 0], ["Mg", "2g", 0, 0.5, 0.6312], ["Sn", "1c", 0.5, 0.5, 0.5], ["Sn", "1d", 0, 0, 0.5], ["Sn", "2g", 0, 0.5, 0.8554]], "relaxed_in": "r²SCAN", "starting_structure": "a calculated one from the Alexandria database"}, "values": {"filled_shells": {"Ba 5p": {"electrons_per_atom": 6.0, "centre_eV": -13.8, "lower_mark_eV": -13.9, "upper_mark_eV": -13.7}, "Sn 5s": {"electrons_per_atom": 1.7, "centre_eV": -6.87, "lower_mark_eV": -8.3, "upper_mark_eV": -3.9}, "Sn 5p": {"electrons_per_atom": 4.0, "centre_eV": -1.52, "lower_mark_eV": -3.8, "upper_mark_eV": -0.4}}, "states_at_the_fermi_level_per_eV_per_atom": 0.33, "mean_states_per_eV_per_atom_in_ranges_from_the_fermi_level": {"−1.5 to 0 eV": 0.72, "−0.3 to 0 eV": 0.38, "0 to 0.3 eV": 0.15, "0 to 1.5 eV": 0.26}, "shares_at_the_fermi_level_percent": {"Sn 5p": 67, "Ba 5d": 15, "Ca 3d": 12, "Sn 5s": 3, "the rest": 4}, "states_at_the_fermi_level_per_eV_per_atom_of_its_element": {"Ba 5d": 0.24, "Ca 3d": 0.39, "Sn 5s": 0.023, "Sn 5p": 0.56}}, "ground_state": {"method": "r²SCAN", "program": "our DFT code", "energy_above_hull_meV_per_atom": 56, "magnetic_order": "none"}, "notes_on_the_results": {"notes": ["Averaged over about 0.1 eV, the curve that gives the ranges' means has 0.202 at its own Fermi level, so the figures at the Fermi level depend much on how the states are smeared and sampled.", "Within 1.5 eV of the Fermi level the density of states, per eV and atom and averaged over about 0.1 eV, is highest (1.04) at −0.65 eV. It stays above half of that from −1.53 to −0.23 eV, which reaches beyond those 1.5 eV. Within 1.5 eV of the Fermi level it is lowest (0.11) at +0.60 eV."]}, "run_times": {"this_property": ["Our DFT code, r²SCAN single point with density of states, 2 runs (10 atoms, 147 k-points, 1,014-point k-mesh for the density of states): 32 to 34 s each on 16 vCPUs (AMD EPYC).", "Of these, the runs added for the analysis of the shells (methods run: r²SCAN) used 8.5 vCPU-minutes.", "Of these, the runs added for the analysis of the Fermi level (methods run: r²SCAN) used 9.1 vCPU-minutes.", "A calculation may also rest on runs that weren't added for it."]}}